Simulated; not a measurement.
{"film": "amorphous In–Mg oxide (In:Mg = 5:1)", "defect": "one added H", "series": "Added H atoms in amorphous In–Mg oxide (In:Mg = 5:1), from site to site", "method": "Plane-wave PAW DFT in our DFT code, at the one k-point (¼, ¼, ¼) and at the film's own fixed lattice. r²SCAN found the structures, with the middle of a smooth cutoff at 330 eV in the searches and then at 540 eV. HSE06, DD-PBE0 and HISS are single points at those structures, at 510 eV. DD-PBE0 has 1/ε∞ = 0.254 of exact exchange, by the film's calculated ε∞, and HISS is a double range-separated hybrid. An even number of electrons was relaxed without spin, and then tested for a lower magnetic state in r²SCAN, but in the hybrids only at saddles with a narrow gap. \"HSE06, relaxed\" is no single point, but has each structure converged again in HSE06. At each charge DFT relaxed starting structures about the site, and for a full shell that stayed there a learned potential proposed more. The lowest form at the site was taken, which needn't be the lowest in the cell. Where hops were searched, it then settled, step by step, into any lower minimum that it reaches with its electrons kept, either over less than 0.2 eV or, if that minimum is no hop away, by a way no higher than its lowest hop. Values are for the settled form unless they say otherwise. H was searched throughout one sphere, of radius 3.5 Å about an O, so its forms lie at different places. At +1 it's a hydroxyl. At −1 it was searched as H⁻ on metal, and separately as a hydroxyl beside two electrons that metals trap within 4.2 Å of the H, and a level takes the lower of those in each method unless it says otherwise. That second search mostly began by drawing two metals together as the O between them made way, or by making room for a lone pair on any Sn, Sb or Ge. It had no learned potential, hops or settling, so how fast its form arises is unknown, and charge 0 wasn't started from it. A hop moves an O or H by over 1.5 Å to another site, or changes what an H is bonded to. It keeps any trapped electrons at every minimum and saddle on its way, and in r²SCAN has a barrier back of at least 0.15 eV. Its barrier is r²SCAN's highest saddle over the start, with no zero-point energy or correction for images. Where it has several, those within 0.1 eV of that one were tested too, and some lower ones, as where its prefactor is large. Its rate adds the waiting time over any of them that lengthens the wait by a quarter or more in some method. An untested one may still be the slowest. A rate is along that one way, and counts no time in any minimum but the start. A hop's end may fall further. A single hop may be undone, so these aren't the activation energies of diffusion. Climbing-image nudged elastic bands (NEBs) ran towards the likeliest neighbouring minima. A saddle was sought at each hump, and any that converged was relaxed down both sides, until saddles, or NEBs with no hump, joined the two ends, or a few rounds had run. The lowest hops found are given, with each sort of end in turn. Rates are from harmonic transition-state theory with quantum modes and no thermal expansion, times Skodje and Truhlar's tunnelling factor for a parabolic barrier. A prefactor is one saddle's rate divided by exp(−barrier/kT), so it includes the zero-point energy, which the barrier leaves out. Every method's rate has r²SCAN's prefactor, in which any other mode within 15 cm⁻¹ of zero counts as 15. The modes are the whole cell's, at the lower cutoff. Structures and charges are r²SCAN's. A metal counts as bonded to O and to H within 2.65 and 2.45 Å for In and 2.65 and 2.45 Å for Mg. A bond to O is broken or made if it passes that by 0.15 Å on both sides. Coordinates are in Å from the O, the vacant site, the H or the middle of two H.", "film's_making": "The film is modelled by 6 cubic and periodic cells of 145 atoms, with no surface and no hydrogen of their own. They're fully oxidised (In at +3, Mg at +2), so no cation dopes them, and they have no carriers. A learned potential cooled each from a melt, at 30 K/ps from 1,900 to 700 K, at no pressure. Its cations began mixed at random, and cells so small can't show whether they would separate. 2 more of this film's cells were dropped for beginning to crystallise. r²SCAN relaxed the cells to zero pressure, though a cube keeps a shear stress, mostly of 1 to 2 GPa, and aged them: it put a vacancy (neutral, and +2) or a proton at each O, or a hydride beside each metal atom, relaxed, undid that and relaxed again, and kept forms that were over 0.04 eV lower with no O–O or metal–metal bond. A wider search can still find lower ones. A sputtered or ALD film isn't made so, and its structure may differ.", "known_errors": "A random sample of defects was repeated, across some tens of amorphous oxides of In or Sn with various other cations. At the same structures, 55 r²SCAN barriers differed in VASP by 0.04 eV (root mean square; 5% of their mean). Against the RPA at the same structures, 227 barriers differed by 14% of their mean in r²SCAN, 8% in HSE06, 7% in DD-PBE0 and 18% in HISS (root mean squares). On average r²SCAN's were 7% lower, and HISS's 7% higher. The following tests are of the same methods in amorphous In–Ga–Zn oxides, and not in this film. At 34 sites r²SCAN's search was repeated with twice the effort and another seed. Of their 50 lowest barriers, 37 stayed within 0.05 eV. The rest moved by a median of 24%, and three several-fold, mostly as the defect began in another form. At the full cutoff and with opposite finite differences, 12 hops' r²SCAN prefactors moved by 0.08 of a decade (root mean square; 20%), but the harmonic approximation itself wasn't tested. Converged again in cells eight times as large, in r²SCAN at the lower cutoff, 61 barriers moved by 0.10 eV (root mean square; 12% of their mean), and most where the defect rearranges the film widely. Nine more had saddles whose filled level lay over r²SCAN's conduction edge or within 0.3 eV of it, and at least four of those ionised. Even with their electrons kept at the defect, the nine fell by 25% on average (17% in HSE06 at those structures), and two by over 75%. ", "lab_check": "Nothing that this method gives for defects in this film has been checked against measurements. Against six measured amorphous oxides with Sn or Mg, HSE06's gaps were on average 31% too narrow, and HISS's and DD-PBE0's 12 and 15% off (root mean squares). What follows is of the same method in oxides of In, Ga and Zn alone. We found no measurement of single hops in a film, or of H⁻'s, so only H⁺'s long-range diffusion was tested. For H⁺ in crystalline In₂O₃, HSE06's diffusivity at 450 °C was 6 times the measured one, within our bar of 30 times, but its activation energy was 44% (0.21 eV) too high, which misses our bar of 25%. In amorphous InGaZnO₄, HSE06's diffusivity (a geometric mean of eight cells) was off from four measured ones by a factor of 12 (from the logarithms' root mean square), within the bar of 30, being about 12 times too low at 100 °C and 19 times too high at 400. Its activation energy was 54% (0.44 eV) over the slope through those four, which misses the bar of 25%, and the other methods' were 46 to 68% over. The search was widened after the first comparison, in which HSE06 had a factor of 14 and 61%. The four are from one study, by way of a later paper's figure, of films rich in H whose ratio we took to be 1:1:1, and don't lie on one line: deuterium's slope up to 200 °C is 0.89 eV, and H's from 300 °C is 1.29. In crystalline ZnO, where we set no bar as measured slopes disagree, HSE06's diffusivity at 300 °C was about 85 times two measured ones, which traps may lower. Models of films' anneals and transistors' drift that were built on like calculations have missed their tests against measurements.", "cell": {"atoms": "In50 Mg10 O85", "side_Å": 12.37, "film's_density_g/cm³": 6.47}, "site": "cell 2, site 135, an O that was chosen at random, apart from its cell's others", "charges": [{"charge": "+1", "start": {"hydrogen_is": "a hydroxyl", "hydrogen": [{"nearest_O_Å": 1.005, "next_O_Å": 1.55, "between_those_O_Å": 2.55, "nearest_O's_metals": "In at 2.11 Å (5 O), In at 2.21 Å (6 O), In at 2.48 Å (6 O)", "Bader_charge_e": 0.62}]}, "search": "20 relaxations at neighbouring places, 36 NEBs and 41 saddles, after pooling with another search in this cell", "hops": [{"hop": "the proton moves to another O", "saddles_on_the_way": 4, "H_moves_Å": [2.95], "film's_change": {"furthest_move": "O by 0.99 Å", "move_over_0.5_Å": "3 O, 1 Mg and 2 In", "bonds_broken": "3 In–O and 1 Mg–O", "bonds_made": "4 In–O and 1 Mg–O"}, "saddle": {"its_unstable_mode_moves_most": "H", "hydrogen": [{"nearest_O_Å": 1.111, "next_O_Å": 1.35, "between_those_O_Å": 2.41, "nearest_O's_metals": "In at 2.11 Å (6 O), In at 2.16 Å (5 O), In at 2.34 Å (6 O)", "Bader_charge_e": 0.6}], "atoms_within_3.5_Å_of_the_moving_H_xyz": "H 0.00 0.00 0.00; O 0.34 0.87 -0.60; O -0.09 -1.28 0.40; In 1.79 -0.95 -0.74; O -0.87 0.80 2.21; Mg -1.41 -1.81 -1.07; In -2.36 0.88 0.79; In 0.19 -0.99 2.45; In -1.00 0.90 -2.29; O 0.17 -1.38 -2.27; O -2.45 -0.01 -1.11; In 0.73 2.74 0.28; O 2.94 -0.30 0.95; O -1.43 2.89 0.64", "imaginary_wavenumber_cm⁻¹": 293}, "end": {"hydrogen_is": "a hydroxyl", "hydrogen": [{"nearest_O_Å": 0.998, "next_O_Å": 1.69, "between_those_O_Å": 2.67, "nearest_O's_metals": "In at 2.14 Å (5 O), In at 2.18 Å (5 O), In at 2.41 Å (6 O)", "Bader_charge_e": 0.59}]}, "end_over_the_start_eV": {"r²SCAN": 0.45, "HSE06": 0.47, "DD-PBE0": 0.46, "HISS": 0.47, "HSE06, relaxed": 0.47}, "barrier_eV": {"r²SCAN": 0.66, "HSE06": 0.61, "DD-PBE0": 0.6, "HISS": 0.56, "HSE06, relaxed": 0.6}, "barrier's_range_across_methods": {"eV": 0.1, "percent_of_their_mean": 17}, "zero-point_change_eV": -0.05, "other_saddles_that_slow_it": [{"over_r²SCAN's_highest_eV": {"r²SCAN": -0.06, "HSE06": -0.01, "DD-PBE0": -0.01, "HISS": 0.04}, "imaginary_wavenumber_cm⁻¹": 426, "zero-point_change_eV": -0.07, "prefactor_THz": {"100 °C": 7.4, "250 °C": 3.9, "400 °C": 2.7}}], "rates": {"100 °C": {"prefactor_THz": 9.6, "log10_of_the_rate_per_second": {"r²SCAN": 4.0, "HSE06": 4.5, "DD-PBE0": 4.5, "HISS": 4.7, "HSE06, relaxed": 4.6}, "range_in_decades": 0.7, "H's_rate_over_D's": 2.1}, "250 °C": {"prefactor_THz": 5.8, "log10_of_the_rate_per_second": {"r²SCAN": 6.3, "HSE06": 6.6, "DD-PBE0": 6.6, "HISS": 6.7, "HSE06, relaxed": 6.7}, "range_in_decades": 0.5, "H's_rate_over_D's": 1.7}, "400 °C": {"prefactor_THz": 4.4, "log10_of_the_rate_per_second": {"r²SCAN": 7.5, "HSE06": 7.7, "DD-PBE0": 7.8, "HISS": 7.9, "HSE06, relaxed": 7.8}, "range_in_decades": 0.4, "H's_rate_over_D's": 1.5}}, "notes": ["Its rates, and H's over D's (in r²SCAN), count the other saddle given too, while the barrier and the prefactor beside them are those of r²SCAN's highest alone. A height over it is from single points at both saddles, as the search left them, with spin tested only at a narrow gap. Relaxed HSE06 takes HSE06's."]}, {"hop": "the proton moves to another O", "saddles_on_the_way": 4, "at_the_highest": "H turns on its O", "H_moves_Å": [3.99], "film's_change": {"furthest_move": "O by 1.03 Å", "move_over_0.5_Å": "3 O, 1 Mg and 2 In", "bonds_broken": "4 In–O and 1 Mg–O", "bonds_made": "4 In–O and 1 Mg–O"}, "saddle": {"its_unstable_mode_moves_most": "H", "hydrogen": [{"nearest_O_Å": 0.978, "next_O_Å": 1.93, "between_those_O_Å": 2.69, "nearest_O's_metals": "In at 2.30 Å (5 O), In at 2.40 Å (7 O), In at 2.42 Å (6 O), In at 2.44 Å (5 O)", "Bader_charge_e": 0.55}], "atoms_within_3.5_Å_of_the_moving_H_xyz": "H 0.00 0.00 0.00; O 0.85 0.04 0.48; O -0.75 1.09 -1.40; In -0.56 2.03 0.45; In 1.13 -1.44 -1.27; O 0.14 -2.43 0.25; In 0.64 -1.66 2.17; O -2.20 1.20 1.47; In 2.70 1.56 0.77; O 0.99 2.60 1.69; O 1.63 -0.17 -2.84; In 0.94 1.83 -2.60; O -0.36 -2.06 -2.65; O 2.09 2.54 -0.92; O -1.34 -1.32 2.89", "imaginary_wavenumber_cm⁻¹": 222}, "end": {"hydrogen_is": "a hydroxyl", "hydrogen": [{"nearest_O_Å": 0.979, "next_O_Å": 1.84, "between_those_O_Å": 2.8, "nearest_O's_metals": "In at 2.19 Å (5 O), In at 2.20 Å (5 O), In at 2.29 Å (6 O)", "Bader_charge_e": 0.57}]}, "end_over_the_start_eV": {"r²SCAN": 0.39, "HSE06": 0.35, "DD-PBE0": 0.34, "HISS": 0.22, "HSE06, relaxed": 0.35}, "barrier_eV": {"r²SCAN": 0.9, "HSE06": 0.87, "DD-PBE0": 0.86, "HISS": 0.79, "HSE06, relaxed": 0.87}, "barrier's_range_across_methods": {"eV": 0.11, "percent_of_their_mean": 13}, "zero-point_change_eV": 0.0, "other_saddles_that_slow_it": [{"over_r²SCAN's_highest_eV": {"r²SCAN": -0.04, "HSE06": -0.07, "DD-PBE0": -0.07, "HISS": -0.07}, "imaginary_wavenumber_cm⁻¹": 747, "zero-point_change_eV": -0.08, "prefactor_THz": {"100 °C": 25.0, "250 °C": 13.0, "400 °C": 9.3}}], "rates": {"100 °C": {"prefactor_THz": 6.5, "log10_of_the_rate_per_second": {"r²SCAN": 0.7, "HSE06": 1.1, "DD-PBE0": 1.2, "HISS": 2.1, "HSE06, relaxed": 1.0}, "range_in_decades": 1.5, "H's_rate_over_D's": 1.2}, "250 °C": {"prefactor_THz": 8.0, "log10_of_the_rate_per_second": {"r²SCAN": 4.2, "HSE06": 4.5, "DD-PBE0": 4.6, "HISS": 5.2, "HSE06, relaxed": 4.4}, "range_in_decades": 1.1, "H's_rate_over_D's": 1.3}, "400 °C": {"prefactor_THz": 9.1, "log10_of_the_rate_per_second": {"r²SCAN": 6.1, "HSE06": 6.4, "DD-PBE0": 6.4, "HISS": 6.9, "HSE06, relaxed": 6.3}, "range_in_decades": 0.9, "H's_rate_over_D's": 1.4}}, "notes": ["Its rates, and H's over D's (in r²SCAN), count the other saddle given too, while the barrier and the prefactor beside them are those of r²SCAN's highest alone. A height over it is from single points at both saddles, as the search left them, with spin tested only at a narrow gap. Relaxed HSE06 takes HSE06's."]}, {"hop": "the proton moves to another O", "saddles_on_the_way": 1, "H_moves_Å": [2.78], "film's_change": {"furthest_move": "O by 0.46 Å", "bonds_broken": "2 In–O and 1 Mg–O", "bonds_made": "1 In–O"}, "saddle": {"its_unstable_mode_moves_most": "H", "hydrogen": [{"nearest_O_Å": 0.97, "next_O_Å": 2.17, "between_those_O_Å": 2.82, "nearest_O's_metals": "Mg at 2.08 Å (5 O), In at 2.25 Å (6 O), In at 2.33 Å (6 O), In at 2.61 Å (6 O)", "Bader_charge_e": 0.56}], "atoms_within_3.5_Å_of_the_moving_H_xyz": "H 0.00 0.00 0.00; O -0.35 -0.87 -0.26; Mg 0.54 -0.15 -2.00; O -0.05 1.73 -1.30; In -0.55 -0.93 2.06; O -1.11 1.17 1.69; O 2.40 -0.26 0.43; In 0.05 2.60 0.60; In 0.50 -2.94 -0.41; O -2.86 0.56 -0.96; O -2.55 -1.61 1.27; O 0.69 -2.14 -2.42; In -2.77 -1.54 -0.95; O 0.05 -2.96 1.68; O 2.40 0.34 -2.46; O 0.89 0.08 3.34", "imaginary_wavenumber_cm⁻¹": 482}, "end": {"hydrogen_is": "a hydroxyl", "hydrogen": [{"nearest_O_Å": 0.994, "next_O_Å": 1.69, "between_those_O_Å": 2.68, "nearest_O's_metals": "Mg at 2.02 Å (5 O), In at 2.19 Å (6 O), In at 2.27 Å (6 O)", "Bader_charge_e": 0.6}]}, "end_over_the_start_eV": {"r²SCAN": 0.86, "HSE06": 0.88, "DD-PBE0": 0.88, "HISS": 0.92, "HSE06, relaxed": 0.86}, "barrier_eV": {"r²SCAN": 1.19, "HSE06": 1.25, "DD-PBE0": 1.25, "HISS": 1.3, "HSE06, relaxed": 1.21}, "barrier's_range_across_methods": {"eV": 0.11, "percent_of_their_mean": 9}, "zero-point_change_eV": -0.04, "rates": {"100 °C": {"prefactor_THz": 40.0, "log10_of_the_rate_per_second": {"r²SCAN": -2.5, "HSE06": -3.3, "DD-PBE0": -3.3, "HISS": -4.0, "HSE06, relaxed": -2.8}, "range_in_decades": 1.5, "H's_rate_over_D's": 1.3}, "250 °C": {"prefactor_THz": 40.0, "log10_of_the_rate_per_second": {"r²SCAN": 2.1, "HSE06": 1.5, "DD-PBE0": 1.5, "HISS": 1.0, "HSE06, relaxed": 1.9}, "range_in_decades": 1.1, "H's_rate_over_D's": 1.2}, "400 °C": {"prefactor_THz": 42.0, "log10_of_the_rate_per_second": {"r²SCAN": 4.7, "HSE06": 4.2, "DD-PBE0": 4.2, "HISS": 3.9, "HSE06, relaxed": 4.5}, "range_in_decades": 0.8, "H's_rate_over_D's": 1.2}}}, {"hop": "the proton moves to another O", "saddles_on_the_way": 5, "H_moves_Å": [4.43], "film's_change": {"furthest_move": "O by 1.04 Å", "move_over_0.5_Å": "3 O, 1 Mg and 2 In", "bonds_broken": "3 In–O and 1 Mg–O", "bonds_made": "4 In–O and 1 Mg–O"}, "saddle": {"its_unstable_mode_moves_most": "H", "hydrogen": [{"nearest_O_Å": 1.086, "next_O_Å": 1.4, "between_those_O_Å": 2.46, "nearest_O's_metals": "In at 2.23 Å (7 O), In at 2.28 Å (5 O), In at 2.31 Å (6 O)", "Bader_charge_e": 0.58}], "atoms_within_3.5_Å_of_the_moving_H_xyz": "H 0.00 0.00 0.00; O 0.55 0.86 -0.37; O -0.58 -0.96 0.83; In 1.10 0.28 1.71; In -0.98 0.43 -2.04; In -2.26 0.33 1.13; In -0.79 -2.61 -0.45; O -2.64 -0.30 -0.84; O -0.33 -1.57 -2.28; O -0.79 1.15 2.48; O 1.95 -1.67 1.56; In 1.54 2.89 -0.08; O 0.56 1.29 -3.18", "imaginary_wavenumber_cm⁻¹": 138}, "end": {"hydrogen_is": "a hydroxyl", "hydrogen": [{"nearest_O_Å": 0.974, "next_O_Å": 2.09, "between_those_O_Å": 2.8, "nearest_O's_metals": "In at 2.13 Å (6 O), In at 2.21 Å (5 O), In at 2.45 Å (6 O)", "Bader_charge_e": 0.56}]}, "end_over_the_start_eV": {"r²SCAN": 0.54, "HSE06": 0.52, "DD-PBE0": 0.51, "HISS": 0.5, "HSE06, relaxed": 0.51}, "barrier_eV": {"r²SCAN": 1.25, "HSE06": 1.26, "DD-PBE0": 1.26, "HISS": 1.27, "HSE06, relaxed": 1.28}, "barrier's_range_across_methods": {"eV": 0.03, "percent_of_their_mean": 2}, "zero-point_change_eV": -0.07, "rates": {"100 °C": {"prefactor_THz": 7.4, "log10_of_the_rate_per_second": {"r²SCAN": -4.0, "HSE06": -4.2, "DD-PBE0": -4.2, "HISS": -4.3, "HSE06, relaxed": -4.4}, "range_in_decades": 0.3, "H's_rate_over_D's": 1.7}, "250 °C": {"prefactor_THz": 4.2, "log10_of_the_rate_per_second": {"r²SCAN": 0.6, "HSE06": 0.5, "DD-PBE0": 0.4, "HISS": 0.4, "HSE06, relaxed": 0.3}, "range_in_decades": 0.2, "H's_rate_over_D's": 1.5}, "400 °C": {"prefactor_THz": 3.1, "log10_of_the_rate_per_second": {"r²SCAN": 3.1, "HSE06": 3.0, "DD-PBE0": 3.0, "HISS": 3.0, "HSE06, relaxed": 2.9}, "range_in_decades": 0.2, "H's_rate_over_D's": 1.3}}}]}, {"charge": "−1", "start": {"hydrogen_is": "H on metal", "hydrogen": [{"nearest_O_Å": 2.354, "its_metals": "In at 1.86 Å (6 O), In at 1.99 Å (5 O)", "Bader_charge_e": -0.46}]}, "search": "43 relaxations at neighbouring places, 21 NEBs and 20 saddles", "ionising": "It can give electrons to the conduction band, as it becomes a hydroxyl. In r²SCAN the lowest such way found has its top 0.56 eV over the start. That is only an upper bound, and has no rate, since the band lies well over its true edge at this k-point.", "hops": [{"hop": "H moves among the metals", "saddles_on_the_way": 3, "at_the_highest": "a rearrangement on the way", "H_moves_Å": [1.74], "film's_change": {"furthest_move": "O by 1.23 Å", "move_over_0.5_Å": "6 O", "bonds_broken": "3 In–O and 1 Mg–O", "bonds_made": "6 In–O"}, "saddle": {"its_unstable_mode_moves_most": "H", "hydrogen": [{"nearest_O_Å": 2.376, "its_metals": "In at 1.91 Å (6 O), In at 2.22 Å (5 O)", "Bader_charge_e": -0.43}], "atoms_within_3.5_Å_of_the_moving_H_xyz": "H 0.00 0.00 0.00; In -1.77 0.59 0.41; In -0.53 -1.37 -1.66; O -1.55 -1.79 0.22; O 1.03 1.64 -1.42; O -1.70 0.41 -1.77; In 1.19 2.18 0.59; O -0.46 1.85 1.84; O 1.84 -1.96 0.39; O 2.69 0.59 0.69; In 2.76 -0.69 -1.01; Mg -0.40 1.41 -2.82; O 0.39 -0.85 3.06; O 1.44 -1.54 -2.46; In -0.80 -2.50 2.09; In 2.36 -1.07 2.23", "imaginary_wavenumber_cm⁻¹": 76}, "end": {"hydrogen_is": "H on metal", "hydrogen": [{"nearest_O_Å": 2.402, "its_metals": "In at 1.78 Å (5 O), In at 2.10 Å (5 O)", "Bader_charge_e": -0.42}]}, "end_over_the_start_eV": {"r²SCAN": 0.07, "HSE06": 0.3, "DD-PBE0": 0.3, "HISS": 0.51, "HSE06, relaxed": 0.3}, "barrier_eV": {"r²SCAN": 0.28, "HSE06": 0.43, "DD-PBE0": 0.43, "HISS": 0.63, "HSE06, relaxed": 0.44}, "barrier's_range_across_methods": {"eV": 0.35, "percent_of_their_mean": 79}, "zero-point_change_eV": -0.07, "other_saddles_that_slow_it": [{"over_r²SCAN's_highest_eV": {"r²SCAN": -0.01, "HSE06": -0.02, "DD-PBE0": -0.02, "HISS": -0.05}, "imaginary_wavenumber_cm⁻¹": 74, "zero-point_change_eV": -0.05, "prefactor_THz": {"100 °C": 10.0, "250 °C": 8.7, "400 °C": 8.1}}], "rates": {"100 °C": {"prefactor_THz": 19.0, "log10_of_the_rate_per_second": {"r²SCAN": 9.1, "HSE06": 7.1, "DD-PBE0": 7.1, "HISS": 4.7, "HSE06, relaxed": 7.0}, "range_in_decades": 4.5, "H's_rate_over_D's": 1.1}, "250 °C": {"prefactor_THz": 14.0, "log10_of_the_rate_per_second": {"r²SCAN": 10.1, "HSE06": 8.7, "DD-PBE0": 8.7, "HISS": 6.9, "HSE06, relaxed": 8.6}, "range_in_decades": 3.2, "H's_rate_over_D's": 1.1}, "400 °C": {"prefactor_THz": 12.0, "log10_of_the_rate_per_second": {"r²SCAN": 10.6, "HSE06": 9.5, "DD-PBE0": 9.5, "HISS": 8.2, "HSE06, relaxed": 9.5}, "range_in_decades": 2.5, "H's_rate_over_D's": 1.1}}, "notes": ["Its rates, and H's over D's (in r²SCAN), count the other saddle given too, while the barrier and the prefactor beside them are those of r²SCAN's highest alone. A height over it is from single points at both saddles, as the search left them, with spin tested only at a narrow gap. Relaxed HSE06 takes HSE06's."]}, {"hop": "H moves among the metals", "saddles_on_the_way": 1, "H_moves_Å": [2.5], "film's_change": {"furthest_move": "O by 1.10 Å", "move_over_0.5_Å": "2 O", "bonds_broken": "1 Mg–O", "bonds_made": "3 In–O"}, "saddle": {"its_unstable_mode_moves_most": "H", "hydrogen": [{"nearest_O_Å": 2.411, "its_metals": "In at 1.75 Å (6 O)", "Bader_charge_e": -0.36}], "atoms_within_3.5_Å_of_the_moving_H_xyz": "H 0.00 0.00 0.00; In -0.81 0.94 -1.24; O -1.86 1.05 1.12; O 2.31 0.56 0.97; O 1.38 1.01 -2.02; O -0.75 -0.93 -2.40; O -0.10 -1.80 2.05; In 2.07 -1.48 1.26; O 2.09 -1.81 -0.83; In -1.03 -0.01 2.72; In 1.44 -1.07 -2.59; In 2.39 2.04 -0.42; In -1.87 -2.23 -1.26; O -2.92 -1.84 0.51", "imaginary_wavenumber_cm⁻¹": 120}, "end": {"hydrogen_is": "H on metal", "hydrogen": [{"nearest_O_Å": 2.376, "its_metals": "In at 1.91 Å (6 O), In at 1.98 Å (4 O)", "Bader_charge_e": -0.43}]}, "end_over_the_start_eV": {"r²SCAN": 0.01, "HSE06": 0.18, "DD-PBE0": 0.18, "HISS": 0.35, "HSE06, relaxed": 0.18}, "barrier_eV": {"r²SCAN": 0.34, "HSE06": 0.37, "DD-PBE0": 0.37, "HISS": 0.42, "HSE06, relaxed": 0.36}, "barrier's_range_across_methods": {"eV": 0.08, "percent_of_their_mean": 21}, "zero-point_change_eV": -0.03, "rates": {"100 °C": {"prefactor_THz": 8.5, "log10_of_the_rate_per_second": {"r²SCAN": 8.3, "HSE06": 7.9, "DD-PBE0": 7.9, "HISS": 7.3, "HSE06, relaxed": 8.1}, "range_in_decades": 1.0, "H's_rate_over_D's": 1.1}, "250 °C": {"prefactor_THz": 7.7, "log10_of_the_rate_per_second": {"r²SCAN": 9.6, "HSE06": 9.3, "DD-PBE0": 9.3, "HISS": 8.9, "HSE06, relaxed": 9.4}, "range_in_decades": 0.7, "H's_rate_over_D's": 1.1}, "400 °C": {"prefactor_THz": 7.4, "log10_of_the_rate_per_second": {"r²SCAN": 10.3, "HSE06": 10.1, "DD-PBE0": 10.1, "HISS": 9.7, "HSE06, relaxed": 10.2}, "range_in_decades": 0.6, "H's_rate_over_D's": 1.1}}}]}], "note_on_the_runs": "A run of rough relaxations has up to four, with the time of all and the steps of the longest.", "run_times": ["rough r²SCAN relaxations of a search, in our DFT code, 17 runs (146 atoms): 142 to 2,094 s each on 4 vCPUs (AMD EPYC, Intel Xeon).", "rough r²SCAN bands, with their saddles and descents, in our DFT code, 57 runs (146 atoms): 163 to 3,231 s each on 4 vCPUs (AMD EPYC, Intel Xeon).", "r²SCAN saddle search and single point, in our DFT code, 8 runs (146 atoms): 337 to 920 s each on 8 vCPUs (AMD EPYC 9755, Intel Xeon).", "a rough r²SCAN saddle and its descents, in our DFT code (146 atoms): 446 s on 4 vCPUs (Intel Xeon).", "single points in HSE06, DD-PBE0, HISS, with the search for lower states, in our DFT code, 4 runs (146 atoms): 36 to 54 s each on one H100.", "HSE06 saddle search and single point, in our DFT code, 3 runs (146 atoms): 30 to 96 s each on one H100.", "r²SCAN relaxation and single point, in our DFT code, 6 runs (146 atoms): 301 to 570 s each on 8 vCPUs (Intel Xeon).", "HSE06 relaxation and single point, in our DFT code, 4 runs (146 atoms): 21 to 29 s each on one H100.", "the whole cell's rough r²SCAN force constants, by finite differences, in our DFT code, 9 runs (146 atoms): 139 to 214 s each on one H100.", "single points in HSE06, DD-PBE0, HISS, with the search for lower states, in our DFT code, 8 runs (146 atoms): 516 to 1,309 s each on 16 vCPUs (AMD EPYC, Intel Xeon).", "HSE06 saddle search and single point, in our DFT code, 3 runs (146 atoms): 832 to 1,243 s each on 16 vCPUs (AMD EPYC, Intel Xeon).", "HSE06 relaxation and single point, in our DFT code, 2 runs (146 atoms): 377 to 535 s each on 16 vCPUs (AMD EPYC).", "the whole cell's rough r²SCAN force constants, by finite differences, in our DFT code, 2 runs (146 atoms): 5,631 to 7,630 s each on 16 vCPUs (Intel Xeon).", "single points in r²SCAN, HSE06, DD-PBE0, HISS, with the search for lower states, in our DFT code, 6 runs (146 atoms): 37 to 55 s each on one H100."]}